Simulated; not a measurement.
{"formula": "LiMo2O3(PO4)2", "space_group": "P2_1/m", "property": "magnetic ground state among collinear orders", "method": {"name": "r²SCAN+U (U = 2.7 eV on Mo)", "program": "dft", "known_error": "On oxides and halides with a U in our tests, it told rightly whether a magnet has a net moment or is an antiferromagnet in 158 of 184, missed measured ordered moments by 0.3 μB on average, and gave an order to 10 of 11 that really have none. Its competing phases and elements may have used any of our builds. Put on one zero, their energies agreed within 0.13 meV per atom in nine of ten, but about one magnetic run in fifty ended in another state."}, "notes": ["The moments are spins alone, and a site's is that within a sphere whose radius is about 0.4 of its atom's shortest bond. That holds only a third to three quarters of a 4d or 5d ion's spin.", "A label such as Mo1 counts that element's sites, in the structure's order.", "The gap in r²SCAN+U may be too narrow, but a U on Mo or W can also open a gap in a crystal that is really a metal.", "A U can give moments to a compound with one d electron that really has none, as it does the metal SrVO₃, and VO₂, whose ions really pair."], "caution": "Some of these results are doubtful; see the notes after them.", "structure": {"cell": {"a": 7.777, "b": 12.71, "c": 8.53, "beta": 107.33}, "sites": [["Li", "2a", 0, 0, 0], ["Li", "2e", 0.3424, 0.25, 0.5368], ["Mo", "2e", 0.1837, 0.25, 0.1533], ["Mo", "2e", 0.7608, 0.25, 0.8107], ["Mo", "4f", 0.2283, 0.5019, 0.6545], ["P", "2e", 0.1776, 0.25, 0.7552], ["P", "2e", 0.6381, 0.25, 0.4014], ["P", "4f", 0.3147, 0.0087, 0.2644], ["O", "2c", 0, 0, 0.5], ["O", "2e", 0.1468, 0.25, 0.3398], ["O", "2e", 0.2597, 0.25, 0.9398], ["O", "2e", 0.4572, 0.25, 0.2682], ["O", "2e", 0.5942, 0.25, 0.8954], ["O", "2e", 0.5982, 0.25, 0.5697], ["O", "2e", 0.9582, 0.25, 0.0233], ["O", "2e", 0.9742, 0.25, 0.7069], ["O", "4f", 0.1624, 0.5152, 0.8243], ["O", "4f", 0.2059, 0.5906, 0.1918], ["O", "4f", 0.2058, 0.0949, 0.1433], ["O", "4f", 0.2478, 0.1562, 0.6744], ["O", "4f", 0.2507, 0.6532, 0.6097], ["O", "4f", 0.3159, 0.0334, 0.4371], ["O", "4f", 0.4965, 0.5026, 0.7562]], "relaxed_in": "r²SCAN+U (U = 2.7 eV on Mo)", "starting_structure": "a calculated one from the Materials Project"}, "values": {"magnetic_order": "ferrimagnetic", "kind_of_order_is_decided_in_this_method": false, "net_moment_μB_per_formula_unit": 0.5, "magnetisation_T": 0.029, "site_moments_μB": {"Mo1": 0.06, "Mo2": 0.4, "Mo3": [0.26, -0.26], "O1": [0.15, -0.15], "O5": -0.1, "O7": -0.06, "O9": [0.06, -0.06]}, "list_of_orders": [{"order": "the ground state's order (spins opposed in half of the Mo2–Mo3 pairs at 5.09 Å, half at 5.30 Å, half at 5.53 Å and all of the Mo3–Mo3 pairs at 6.31 Å)", "energy_meV_per_magnetic_atom": -0.6}, {"order": "spins opposed in none of the Mo2–Mo3 pairs at 5.09 Å, none at 5.30 Å, all at 5.53 Å and none of the Mo3–Mo3 pairs at 6.31 Å", "energy_meV_per_magnetic_atom": -0.4}, {"order": "spins opposed in half of the Mo2–Mo3 pairs at 5.09 Å, all at 5.30 Å, none at 5.53 Å and none of the Mo3–Mo3 pairs at 6.31 Å", "energy_meV_per_magnetic_atom": -0.1}, {"order": "parallel spins", "energy_meV_per_magnetic_atom": 0}]}, "ground_state": {"method": "r²SCAN+U", "program": "dft", "energy_above_hull_meV_per_atom": 3}, "notes_on_the_results": {"notes": ["By their coarse meshes of k-points, the list's energies can be several meV off.", "The lowest orders that were compared lie within 1 meV per magnetic atom of each other, so in this method the crystal would order only below about 10 K, if at all, unless other pairs of spins couple more strongly.", "The magnetic order is undecided, since the lowest states are too close to rank with confidence. One of them has opposed spins and no net moment, and the values are for another. Spins are parallel out to 3.74 Å, and opposed in half of the Mo2–Mo3 pairs at 5.09 Å and in half at 5.30 Å. The pairs that O bridges at over 140° are Mo–O–Mo at 3.74 Å (180°), all parallel.", "This is the lowest state found from 24 collinear starts. The list's distances and energies, per magnetic atom, are from rougher runs with fewer k-points, on the structure relaxed from parallel spins. With the full k-points, and relaxed only where that promised a gain, this state lies 0.6 meV per magnetic atom below parallel spins. Relaxing this order promised next to no gain, so its structure is the one to which the parallel start relaxed. The gap depends on the order: in r²SCAN+U and on the same k-points, another state, with opposed spins and no net moment, has a gap that is 0.17 eV narrower. The list leaves out further states, from 0.0 up. The atoms that count as magnetic here are 3/4 of the Mo.", "The electrons with a U may settle in several states, and this is the lowest that a search found in this cell."]}}